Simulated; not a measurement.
{"formula": "Pt6B", "space_group": "C2/c", "property": "relaxed structure and formation energy", "method": {"name": "r²SCAN", "program": "our DFT code", "known_error": "On alloys and other crystals with few anions or none in our tests, it missed measured formation enthalpies by 0.05 eV per atom and volumes by 1.5% on average. Its competing phases and elements may have used one too. Put on one zero, their energies agreed within 0.13 meV per atom in nine of ten, but about one magnetic run in fifty ended in another state."}, "notes": ["A learned potential took the relaxation's first steps, and DFT finished it. No distortion of lower symmetry was looked for, except any that an order of spins or orbitals brings, so the crystal may be unstable against one.", "The values with spin–orbit coupling rest on a further run, with no atom moved. All the others leave it out. In our tests on six compounds, our DFT code and VASP differed by 0.01 eV per atom on average in the coupling's effect on the formation energy.", "The hull is built from a list of measured and predicted phases of these elements, in the same method. Most of those were relaxed by a learned potential and then loosely by DFT, which in a few left the potential's cell as it was.", "In our tests the cohesive energies of 22 transition metals missed by 0.4 eV per atom on average, and a compound carries its elements' errors in proportion.", "The states at the Fermi level are averaged over about 0.1 eV.", "A label such as Pt1 counts that element's sites, in the structure's order.", "The formation energy is relative to fcc Pt and α-rhombohedral B."], "structure": {"cell": {"a": 5.006, "b": 8.58, "c": 9.505, "beta": 99.73}, "sites": [["Pt", "8f", 0.1144, 0.0809, 0.1223], ["Pt", "8f", 0.1307, 0.4086, 0.1206], ["Pt", "8f", 0.1304, 0.2468, 0.6217], ["B", "4e", 0, 0.5795, 0.25]], "relaxed_in": "r²SCAN", "before_relaxation": {"source": "a calculated one, made by putting other elements into a structure from the Materials Project or the Crystallography Open Database and relaxing it with the learned potential PET-OMat", "space_group": "C2/c", "cell": {"a": 5.019, "b": 8.668, "c": 9.571, "beta": 99.99}, "sites": [["Pt", "8f", 0.1137, 0.0819, 0.1219], ["Pt", "8f", 0.1296, 0.4099, 0.1199], ["Pt", "8f", 0.1313, 0.2459, 0.6227], ["B", "4e", 0, 0.58, 0.25]]}}, "values": {"formation_energy_eV_per_atom": -0.096, "energy_above_hull_meV_per_atom": 40, "cohesive_energy_eV_per_atom": 5.85, "band_gap_eV": 0.0, "states_at_fermi_level_per_eV_per_atom": 0.96, "unenhanced_sommerfeld_coefficient_mJ_per_K2_per_mol_of_atoms": 2.27, "density_g_per_cm3": 19.5, "volume_Å3_per_atom": 14.37, "magnetic_order": "none", "formation_energy_with_spin_orbit_eV_per_atom": -0.08, "band_gap_with_spin_orbit_eV": 0.0, "states_at_fermi_level_with_spin_orbit_per_eV_per_atom": 0.85, "dimensions_of_bonding": 3, "is_polar": false, "nearest_neighbours_Å": {"Pt–B": 2.09}, "neighbours": {"Pt1": "1 B at 2.10 Å and 12 Pt at 2.78 to 2.98 Å", "Pt2": "1 B at 2.09 Å and 12 Pt at 2.81 to 2.98 Å", "Pt3": "1 B at 2.10 Å and 12 Pt at 2.78 to 2.98 Å", "B": "6 Pt (2 at 2.09 and 4 at 2.10 Å) [BPt₆ octahedron]"}, "lowest_mixture_of_other_formulas": [{"formula": "Pt3B", "space_group": "P222_1", "share_of_atoms": 0.571, "formation_energy_eV_per_atom": -0.238, "structure_is_by_analogy": true}, {"formula": "Pt", "share_of_atoms": 0.429}], "energy_above_that_mixture_meV_per_atom": 40}, "notes_on_the_results": {"notes": ["Another structure of this formula, one from our own calculations in space group Cc, lies 31 meV per atom below the crystal. That structure has a formation energy of −0.128 eV per atom and 14.7 Å³ per atom, and is listed with 14 atoms in its primitive cell. On its own mesh of k-points, that structure's gap is zero in r²SCAN.", "The relaxed crystal is itself among the listed phases, one built by analogy with a form of Pd₆B.", "No lower state came from starting with parallel or opposed spins."]}, "run_times": {"relaxation_and_ground_state": ["The learned potential PET-MAD, first guess at the structure, which DFT may not use (14 atoms): 10 s on 4 vCPUs (Intel Xeon).", "Our DFT code, r²SCAN single point, 2 runs (14 atoms): 19 s (144 k-points, light settings) and 21 s (50 k-points, spin-polarised) on 4 vCPUs (AMD EPYC).", "Our DFT code, r²SCAN single point, 13 runs (14 atoms): from 11 s (144 k-points, spin-polarised, light settings) to 21 s (500 k-points) on 16 vCPUs (AMD EPYC), summing to 3.5 min.", "Our DFT code, r²SCAN relaxation, 2 runs (14 atoms, 5 steps): 15 s (192 k-points) and 28 s (500 k-points) on 16 vCPUs (AMD EPYC).", "Our DFT code, r²SCAN single point with band energies (14 atoms, 256 k-points, bands at 358 k-points): 31 s on 16 vCPUs (AMD EPYC).", "Our DFT code, r²SCAN single point with density of states (14 atoms, 108 k-points, 864-point k-mesh for the density of states): 14 s on 16 vCPUs (AMD EPYC).", "Our DFT code, r²SCAN+SOC single point with density of states (14 atoms, 108 k-points, 864-point k-mesh for the density of states): 72 s on 16 vCPUs (AMD EPYC).", "Together these used 1.7 vCPU-hours."]}}